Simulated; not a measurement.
{"formula": "Tl4SrZn3F12", "space_group": "Im-3m", "property": "electric field gradients and quadrupole couplings", "method": {"name": "r²SCAN", "program": "dft", "known_error": "In our tests on 74 crystals, 83 quadrupole couplings of various elements lay typically 10% from the measured ones, and within 25% four times in five, though small ones can be far off."}, "notes": ["The gradients are for atoms at rest. Vzz is the tensor's principal value of largest size. A coupling is the size of eQVzz/h, for the isotope's tabulated quadrupole moment Q (Stone, IAEA, INDC(NDS)-0833, 2021). A site's number counts its element's sites in the structure's order.", "Spin–orbit coupling is left out, which can move the gradients at and beside Tl. In our tests it moved some heavy elements' by next to nothing, and Bi's in Bi₂Se₃ by over half.", "We haven't compared a gradient at Tl with measurement, so the known error doesn't cover it.", "The remaining notes are on the crystal's structure and ground state.", "Without spin–orbit coupling, the gap in r²SCAN of a halide of Tl or Pb is typically about 10% too narrow.", "With spin–orbit coupling a gap in r²SCAN is usually too narrow, so it needn't be nearer the real one than the gap without."], "values": {"sites": {"Tl": {"Vzz_1e21_V_per_m2": 5.22, "asymmetry": 0.0}, "Sr": {"Vzz_1e21_V_per_m2": 0.0}, "Zn": {"Vzz_1e21_V_per_m2": -5.56, "asymmetry": 0.0, "Vzz_axis": "along ⟨100⟩ (towards a neighbouring F)", "isotope": "67Zn", "quadrupole_coupling_size_MHz": 16.4, "highest_NQR_line_MHz": 4.92}, "F1": {"Vzz_1e21_V_per_m2": 7.68, "asymmetry": 0.0}, "F2": {"Vzz_1e21_V_per_m2": 5.07, "asymmetry": 0.0}}}, "structure": {"cell": {"a": 8.525}, "sites": [["Tl", "8c", 0.25, 0.25, 0.25], ["Sr", "2a", 0, 0, 0], ["Zn", "6b", 0, 0.5, 0.5], ["F", "12d", 0.25, 0, 0.5], ["F", "12e", 0.2731, 0, 0]], "relaxed_in": "r²SCAN", "starting_structure": "a calculated one from the Alexandria database"}, "ground_state": {"method": "r²SCAN", "program": "dft", "energy_above_hull_meV_per_atom": 38, "magnetic_order": "none"}, "notes_on_the_results": {"notes": ["Among the atoms of Zn, Vzz lies along 3 different directions."]}, "run_times": {"this_property": ["r²SCAN single point with electric field gradients (20 atoms, 5×5×5 k-mesh): 22 s on 4 vCPUs (Intel Xeon)."]}}